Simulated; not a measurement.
{"formula": "BiS2", "space_group": "C2/m", "property": "core-level binding energy in X-ray photoemission", "of": {"line": "Bi 4f7/2"}, "method": {"name": "HSE06 without the valence electrons' spin–orbit coupling, with a core electron taken out of one atom in a supercell of 36 atoms, and the valence electrons relaxed (ΔSCF)", "program": "dft", "known_error": "In our tests without moments, this calculation in HSE06 put 15 measured lines of elements past Ti too low by 0.4 to 2.8 eV, so only differences between one element's crystals should be set against measurements."}, "notes": ["The hole leaves the supercell charged. The DFT code adds 0.18 eV for its periodic images, with the electrons' permittivity of 9.3 to 13.3 that it gives in r²SCAN.", "Counted from the valence band's top, an energy tells as much of that top as of the atom's charge, and a spectrum that is counted from the Fermi level would lie higher.", "The sites of Bi are numbered as the structure lists them, and a value without a site is the mean over its atoms.", "The energies are the calculation's own, with no measured line to set their scale. In the supercell, the DFT code's search for a lower state of the electrons was off. Satellites, vibrations and surfaces are left out.", "The remaining notes are on the crystal's structure and ground state.", "Without spin–orbit coupling, the gap in r²SCAN+rVV10 of a compound of Pb, Bi or Po can be far wider than the real one, as it is in PbTe and Bi₂Te₃.", "With spin–orbit coupling a gap in r²SCAN+rVV10 is usually too narrow, so it needn't be nearer the real one than the gap without."], "structure": {"cell": {"a": 15.835, "b": 4.021, "c": 11.404, "beta": 127.47}, "sites": [["Bi", "4i", 0.1053, 0, 0.3844], ["Bi", "4i", 0.203, 0, 0.1047], ["S", "4i", 0.1565, 0, 0.841], ["S", "4i", 0.2866, 0, 0.6509], ["S", "4i", 0.4229, 0, 0.4653], ["S", "4i", 0.4642, 0, 0.052]], "relaxed_in": "r²SCAN+rVV10", "starting_structure": "a calculated one from the Materials Project"}, "values": {"binding_energy_from_the_valence_band_top_eV": 156.23, "binding_energy_from_the_valence_band_top_by_site_eV": {"Bi1": 156.24, "Bi2": 156.21}, "counted_from": "the valence band's top"}, "ground_state": {"method": "r²SCAN+rVV10", "program": "dft", "energy_above_hull_meV_per_atom": 11, "magnetic_order": "none"}, "notes_on_the_results": {"notes": ["The same calculation in plain r²SCAN gives a mean of 157.66 eV. Part of that difference is the core's own, and alike in all of the element's crystals.", "The energies include +0.06 eV, by which a finer search of the k-points moves their zero in the ground state's own functional."]}, "run_times": {"this_property": ["HSE06 single point (12 atoms, 36 k-points): 44 s on 16 vCPUs (AMD EPYC).", "r²SCAN DFPT permittivity and Born charges with their ground state (12 atoms, 81 k-points, 576-point k-mesh for the field's response in a reduced basis): 3.5 min on 16 vCPUs (AMD EPYC).", "pydefect, image-charge correction: 2 s on 4 vCPUs (AMD EPYC).", "HSE06 ΔSCF core-level binding energy from a ground state and a spin-polarised core-hole run, 2 runs (36 atoms, 12 k-points): 8.0 min each on 32 vCPUs (AMD EPYC).", "r²SCAN+rVV10 single point (12 atoms, 36 k-points): 9 s on 4 vCPUs (AMD EPYC).", "r²SCAN single point (12 atoms, 36 k-points): 3 s on 4 vCPUs (AMD EPYC).", "r²SCAN ΔSCF core-level binding energy from a ground state and a spin-polarised core-hole run, 2 runs (36 atoms, 12 k-points): 26 to 68 s each on 16 vCPUs (AMD EPYC).", "Together these used 10 vCPU-hours."]}}